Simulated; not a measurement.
{"formula": "Ce3PdPt2Sn3", "space_group": "P-62m", "property": "relaxed structure and formation energy", "method": {"name": "r²SCAN", "program": "our DFT code", "known_error": "On alloys and other crystals with few anions or none in our tests, it missed measured formation enthalpies by 0.05 eV per atom and volumes by 1.5% on average. Its competing phases and elements may have used any of our builds. Put on one zero, their energies agreed within 0.13 meV per atom in nine of ten, but about one magnetic run in fifty ended in another state."}, "notes": ["A learned potential took the relaxation's first steps, and DFT finished it. No distortion of lower symmetry was looked for, except any that an order of spins or orbitals brings, so the crystal may be unstable against one.", "The values with spin–orbit coupling rest on a further run, with no atom moved and the spins started along c. All the others leave it out. In our tests on six compounds, our DFT code and VASP differed by 0.01 eV per atom on average in the coupling's effect on the formation energy.", "The hull is built from a list of measured and predicted phases of these elements, in the same method. Most of those were relaxed by a learned potential and then loosely by DFT, which in a few left the potential's cell as it was.", "In our tests the cohesive energies of 22 transition metals missed by 0.4 eV per atom on average, and a compound carries its elements' errors in proportion.", "The states at the Fermi level are averaged over about 0.1 eV.", "The formation energy is relative to fcc Ce, fcc Pd (ferromagnetic in r²SCAN, unlike the real metal; the moments lower that metal by about 10 meV per Pd atom), fcc Pt and grey Sn.", "Our list of phases has no other structure of this formula, so none was compared.", "r²SCAN leaves the 4f electron of trivalent Ce at the Fermi level, which can make an insulator a metal. A partly filled 4f shell has several states in r²SCAN, and a calculation can end in one that is up to 0.1 eV per atom above the lowest. r²SCAN puts grey tin, the reference for Sn, about 0.1 eV per atom too far below white tin, the metal (against the real difference in Mehl et al., arXiv:2010.07168). So a metal's formation energy can be about 0.1 eV too high for each Sn atom, as our fit to measured intermetallics also finds, with a wide scatter. That changes its energy above the hull only where elemental Sn is a competing phase.", "r²SCAN can give a metal moments that are too large, or that the real one lacks, and can choose the wrong order.", "The moment on Ce is the spin alone, without the orbital moment, which opposes the spin and is usually larger."], "caution": "Some of these results are doubtful; see the notes after them.", "structure": {"cell": {"a": 7.615, "c": 4.17}, "sites": [["Ce", "3f", 0.4161, 0, 0], ["Pd", "1a", 0, 0, 0], ["Pt", "2d", "1/3", "2/3", 0.5], ["Sn", "3g", 0.751, 0, 0.5]], "relaxed_in": "r²SCAN", "before_relaxation": {"source": "a calculated one from the Open Quantum Materials Database", "space_group": "P-62m", "cell": {"a": 7.716, "c": 4.208}, "sites": [["Ce", "3f", 0.412, 0, 0], ["Pd", "1a", 0, 0, 0], ["Pt", "2d", "1/3", "2/3", 0.5], ["Sn", "3g", 0.7497, 0, 0.5]]}}, "values": {"formation_energy_eV_per_atom": -1.064, "energy_above_hull_meV_per_atom": 0, "cohesive_energy_eV_per_atom": 5.19, "band_gap_eV": 0.0, "states_at_fermi_level_per_eV_per_atom": 0.45, "unenhanced_sommerfeld_coefficient_mJ_per_K2_per_mol_of_atoms": 1.06, "density_g_per_cm3": 10.1, "volume_Å3_per_atom": 23.27, "magnetic_order": "ferromagnetic", "kind_of_order_is_decided_in_this_method": false, "net_moment_μB_per_formula_unit": 3.18, "formation_energy_with_spin_orbit_eV_per_atom": -1.04, "band_gap_with_spin_orbit_eV": 0.0, "states_at_fermi_level_with_spin_orbit_per_eV_per_atom": 0.51, "dimensions_of_bonding": 3, "is_polar": false, "nearest_neighbours_Å": {"Pd–Sn": 2.82, "Pt–Sn": 2.91, "Ce–Pt": 3.1}, "neighbours": {"Ce": "4 Pt at 3.10 Å, 1 Pd at 3.17 Å, 6 Sn (2 at 3.29 and 4 at 3.46 Å) and 4 Ce at 3.97 Å", "Pd": "6 Sn at 2.82 Å and 3 Ce at 3.17 Å", "Pt": "3 Sn at 2.91 Å and 6 Ce at 3.10 Å", "Sn": "2 Pd at 2.82 Å, 2 Pt at 2.91 Å, 2 Sn at 3.28 Å and 6 Ce (2 at 3.29 and 4 at 3.46 Å)"}, "lowest_mixture_of_other_formulas": [{"formula": "CePtSn", "space_group": "P-62m", "share_of_atoms": 0.667, "formation_energy_eV_per_atom": -1.117, "structure_is_from": "the Materials Project"}, {"formula": "CePdSn", "space_group": "P-62m", "share_of_atoms": 0.333, "formation_energy_eV_per_atom": -0.929, "structure_is_from": "the Materials Project"}], "energy_above_that_mixture_meV_per_atom": -10}, "notes_on_the_results": {"notes": ["The relaxed crystal is itself among the listed phases, one from OQMD.", "The magnetic order is undecided, since the lowest states are too close to rank with confidence."]}, "run_times": {"relaxation_and_ground_state": ["The learned potential PET-MAD, first guess at the structure, which DFT may not use (9 atoms): 16 s on 4 vCPUs (AMD EPYC).", "Our DFT code, r²SCAN single point, 2 runs (9 atoms): 10 s (54 k-points, spin-polarised) and 10 s (250 k-points, light settings) on 4 vCPUs (AMD EPYC).", "Our DFT code, r²SCAN single point (18 atoms, 5×5×5 k-mesh, spin-polarised, light settings): 19 s on 16 vCPUs (AMD EPYC).", "Our DFT code, r²SCAN relaxation (9 atoms, 225 k-points, spin-polarised, 6 steps): 61 s on 16 vCPUs (AMD EPYC).", "Our DFT code, r²SCAN single point, 4 runs (9 atoms, spin-polarised): from 81 s to 3.9 min (both of those: 250 k-points, light settings) on 4 vCPUs (AMD EPYC), summing to 10 min.", "Our DFT code, r²SCAN single point, 7 runs (spin-polarised): from 33 s (18 atoms, 5×5×5 k-mesh, light settings) to 8.2 min (18 atoms, 180 k-points, light settings) on 16 vCPUs (AMD EPYC), summing to 19 min.", "Our DFT code, r²SCAN single point with band energies (9 atoms, 588 k-points, bands at 120 k-points, spin-polarised): 71 s on 16 vCPUs (AMD EPYC).", "Our DFT code, r²SCAN single point with density of states (9 atoms, 112 k-points, 896-point k-mesh for the density of states, spin-polarised): 24 s on 16 vCPUs (AMD EPYC).", "Our DFT code, r²SCAN+SOC single point with density of states (9 atoms, 112 k-points, 896-point k-mesh for the density of states): 25 s on 16 vCPUs (AMD EPYC).", "Together these used 6.6 vCPU-hours."]}}